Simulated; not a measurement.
{"formula": "ScRh3Zn2", "space_group": "P-3m1", "property": "plasma frequency and Fermi velocity", "method": {"name": "r²SCAN", "program": "The DFT code and BoltzTraP2 26.3.1", "known_error": "In our tests on 28 metals, its plasma frequencies missed the measured ones by 13% in the median and were mostly too high, most of all in the magnets Fe and FeSn, at 1.7 and 2.6 times the measured."}, "notes": ["BoltzTraP2 interpolated the bands from 238 irreducible k-points. The sums over the Fermi surface are at 300 K, without spin–orbit coupling. The plasma frequency is Drude's, unscreened. All electrons are taken to have one mean free path λ, which isn't calculated. Correlations that make electrons heavier are left out."], "values": {"plasma_frequency_eV": 5.43, "rms_fermi_velocity_1e5_m_per_s": 6.01, "resistivity_times_mean_free_path_1e-16_ohm_m2": 10.3, "lowest_plasma_frequency_eV": 5.14, "highest_plasma_frequency_eV": 5.58, "resistivity_times_mean_free_path_along_best_axis_1e-16_ohm_m2": 9.96, "resistivity_times_mean_free_path_along_worst_axis_1e-16_ohm_m2": 11.1}, "structure": {"cell": {"a": 4.335, "c": 5.247}, "sites": [["Sc", "1a", 0, 0, 0], ["Rh", "1b", 0, 0, 0.5], ["Rh", "2d", "1/3", "2/3", 0.1822], ["Zn", "2d", "1/3", "2/3", 0.6729]], "relaxed_in": "r²SCAN", "starting_structure": "a calculated one from the Alexandria database"}, "ground_state": {"method": "r²SCAN", "program": "dft", "energy_above_hull_meV_per_atom": 0, "magnetic_order": "none"}, "notes_on_the_results": {"notes": ["The plasma frequency is 5.58 eV in the ab plane and 5.14 along c, with a root mean square of 5.43. On their own k-mesh, these sums have 0.44 states per eV and atom at the Fermi level.", "The resistivity times λ is 9.96 × 10⁻¹⁶ Ω m² in the ab plane and 11.1 along c, with a harmonic mean of 10.3."]}, "run_times": {"this_property": ["r²SCAN single point with band energies, 3 runs (6 atoms, 486 k-points): from 10 s (bands at 101 k-points) to 19 s (bands at 320 k-points) on 4 vCPUs (AMD EPYC), summing to 41 s.", "BoltzTraP2, band interpolation and Boltzmann transport, 2 runs (6 atoms, 3 bands): 4 s (101 irreducible k-points) and 5 s (238 irreducible k-points) on 4 vCPUs (AMD EPYC).", "Together these used 3.3 vCPU-minutes."]}}